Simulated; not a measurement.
{"formula": "Ba3Fe2Ga2Al2O12", "space_group": "P2_1", "property": "band gap", "method": {"name": "HSE06, without phonons or spin–orbit coupling", "program": "dft", "known_error": "In our tests on 44 magnetic insulators of 3d metals, HSE06 missed the measured gap, mostly an edge of absorption, by 0.7 eV on average, and was usually too wide."}, "notes": ["Excitations within a partly filled d shell can absorb light far below this gap.", "Coordinates of k are in the reciprocal axes of the conventional cell.", "The remaining notes are on the crystal's structure and ground state.", "r²SCAN+U can choose the wrong magnetic order, or give one to a crystal that really has none."], "caution": "The crystal's structure or ground state is in some doubt; see the notes after the results.", "structure": {"cell": {"a": 9.274, "b": 8.824, "c": 9.251, "beta": 119.59}, "sites": [["Ba", "2a", 0.0004, 0.0139, 0.0009], ["Ba", "2a", 0.3315, 0.9879, 0.6595], ["Ba", "2a", 0.3364, 0.5, 0.672], ["Fe", "2a", 0.3403, 0.199, 0.0146], ["Fe", "2a", 0.3303, 0.6936, 0.3422], ["Ga", "2a", 0.0159, 0.304, 0.6768], ["Ga", "2a", 0.3261, 0.7979, 0.006], ["Al", "2a", 0.0106, 0.6948, 0.6728], ["Al", "2a", 0.3127, 0.301, 0.333], ["O", "2a", 0.0749, 0.5051, 0.7163], ["O", "2a", 0.0907, 0.763, 0.5471], ["O", "2a", 0.1018, 0.781, 0.87], ["O", "2a", 0.118, 0.7799, 0.2304], ["O", "2a", 0.2061, 0.2007, 0.4154], ["O", "2a", 0.218, 0.2077, 0.7821], ["O", "2a", 0.2282, 0.283, 0.1163], ["O", "2a", 0.3534, 0.9959, 0.0789], ["O", "2a", 0.2838, 0.4923, 0.3654], ["O", "2a", 0.422, 0.6903, 0.2015], ["O", "2a", 0.4366, 0.7604, 0.8904], ["O", "2a", 0.4729, 0.7591, 0.5611]], "relaxed_in": "r²SCAN+U (U = 2.5 eV on Fe)", "starting_structure": "a calculated one from the Materials Project"}, "values": {"band_gap_eV": 4.74, "gap_type": "direct", "valence_top_at": "Γ", "conduction_bottom_at": "Γ", "least_direct_gap_eV": 4.74, "sizes_of_the_largest_moments_within_atomic_spheres_μB": {"Fe": 3.8, "O": 0.16}}, "ground_state": {"method": "r²SCAN+U", "program": "dft", "energy_above_hull_meV_per_atom": 32, "band_gap_eV": 3.59, "magnetic_order": "antiferromagnetic"}, "notes_on_the_results": {"notes": ["The conduction bands are as low at the zone-boundary point k = (0, 0.5, 0), to within 0.01 eV.", "The remaining notes are on the crystal's structure and ground state.", "The crystal's relaxation moved far from the starting structure."]}, "run_times": {"this_property": ["HSE06 single point with band energies (42 atoms, 8 k-points, bands at 4 k-points, spin-polarised): 83 s on 32 vCPUs (AMD EPYC)."]}}